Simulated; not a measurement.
{"formula": "Sc4CoRh2Zn", "space_group": "R-3m", "property": "magnetic ground state among collinear orders", "method": {"name": "r²SCAN", "program": "dft", "known_error": "On metals of V to Ni other than oxides and halides in our tests, it told rightly whether a magnet has a net moment or is an antiferromagnet in 82 of 96, made strong magnets' net moments 14% too large on average, and gave moments to 13 of 22 that have no magnetic order. Its competing phases and elements may have used any of our builds. Put on one zero, their energies agreed within 0.13 meV per atom in nine of ten, but about one magnetic run in fifty ended in another state."}, "notes": ["The moments are spins alone, and a site's is that within a sphere whose radius is about 0.4 of its atom's shortest bond.", "A label such as Sc1 counts that element's sites, in the structure's order.", "r²SCAN puts the magnetic metals Cr, Fe and Co too low in energy beside many of their compounds, so one that has been made can seem unstable, most of all where that element is among its competing phases.", "Plain r²SCAN's moments in the antiferromagnetic metals that we tested were about right where the measured ones are large, but 1 to 2 μB too high where those are about 2 μB or less. Plain r²SCAN also gives moments, small or large, to many metals that have no magnetic order."], "caution": "Some of these results are doubtful; see the notes after them.", "structure": {"cell": {"a": 4.559, "c": 22.402}, "sites": [["Sc", "6c", 0, 0, 0.1213], ["Sc", "6c", 0, 0, 0.3721], ["Co", "3a", 0, 0, 0], ["Rh", "6c", 0, 0, 0.2496], ["Zn", "3b", 0, 0, 0.5]], "relaxed_in": "r²SCAN", "starting_structure": "a calculated one from the Alexandria database"}, "values": {"magnetic_order": "antiferromagnetic", "kind_of_order_is_decided_in_this_method": true, "net_moment_μB_per_formula_unit": 0.0, "site_moments_μB": {"Sc1": [0.05, -0.05], "Sc2": [0.03, -0.03], "Co": [1.37, -1.37], "Rh": [0.09, -0.09]}, "list_of_orders": [{"order": "the ground state's order (spins opposed in 2/3 of the Co–Co pairs at 4.56 Å and 1/3 at 7.92 Å)", "energy_meV_per_magnetic_atom": -44}, {"order": "spins opposed in none of the Co–Co pairs at 4.56 Å and all at 7.92 Å", "energy_meV_per_magnetic_atom": -43}, {"order": "parallel spins", "energy_meV_per_magnetic_atom": 0}, {"order": "spins opposed in 2/3 of the Co–Co pairs at 4.56 Å and 2/3 at 7.92 Å", "energy_meV_per_magnetic_atom": 7.6}]}, "ground_state": {"method": "r²SCAN", "program": "dft", "energy_above_hull_meV_per_atom": 43}, "notes_on_the_results": {"notes": ["By their coarse meshes of k-points, the list's energies can be several meV off.", "Spins are opposed in 2/3 of the Co–Co pairs at 4.56 Å. The spins form alternating (101) layers, 3.9 Å apart.", "This is the lowest state found from five collinear starts. The list's distances and energies, per Co, are from rougher runs with fewer k-points, on the structure relaxed from parallel spins. With the full k-points, and relaxed only where that promised a gain, this state lies 42 meV per Co below parallel spins. Relaxing this order promised next to no gain, so its structure is the one to which the parallel start relaxed. The list leaves out the state without moments, which lies at +130."]}}